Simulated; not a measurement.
{"material": "amorphous Si₄₀Te₆₀", "nominal_atomic_percent": {"Si": 40.0, "Te": 60.0}, "how_its_cells_were_made": "A learned potential (a NEP) cooled 6 melts of about 100 atoms (starting temperature 1200 K) at 0.7 K/ps, under 0.3 GPa, and another, PET-MAD, annealed them. VASP, in r²SCAN+rVV10 without spin, then relaxed each glass's atoms and volume at 0 K. The melts were cooled under a load, which was chosen to bring six trial glasses near their measured densities. So fast a quench leaves more disorder than a real glass has, and the composition may really crystallise or unmix.", "cell": "Number 5 of 6. One cell's values scatter about the glass's.", "atoms_in_the_cell": {"Si": 40, "Te": 60}, "structure": {"method": "A learned potential's quench, last relaxed in r²SCAN+rVV10 by our DFT code.", "cubic_cell_side_angstrom": 15.262, "positions_angstrom": {"Si": [[0.56, 7.22, 0.7], [14.03, 8.56, 1.6], [15.1, 4.92, 0.21], [11.34, 13.5, 0.34], [10.41, 0.65, 12.71], [3.47, 7.83, 13.61], [4.15, 0.53, 12.05], [13.03, 6.77, 2.78], [8.93, 6.51, 2.96], [4.27, 3.36, 5.76], [5.42, 7.67, 10.39], [13.02, 11.99, 3.22], [9.71, 15.1, 9.08], [4.35, 11.64, 5.19], [5.92, 14.29, 2.98], [4.55, 9.55, 7.4], [11.43, 7.25, 10.85], [13.54, 2.67, 12.43], [11.51, 5.95, 6.07], [8.3, 7.09, 12.92], [4.72, 15.18, 6.31], [6.39, 5.14, 4.32], [3.81, 1.36, 4.72], [11.7, 11.37, 1.34], [11.02, 6.83, 3.97], [5.21, 9.92, 11.05], [10.52, 1.52, 10.5], [10.8, 5.48, 9.4], [13.66, 6.73, 6.6], [13.96, 14.13, 2.86], [12.71, 2.31, 10.16], [6.43, 0.59, 11.32], [11.95, 14.64, 5.99], [7.7, 13.58, 1.54], [12.52, 4.09, 8.6], [13.23, 9.49, 9.37], [4.36, 1.12, 8.42], [9.92, 10.06, 2.21], [13.09, 14.3, 8.0], [1.86, 1.77, 13.96]], "Te": [[9.82, 0.57, 6.68], [14.63, 11.45, 10.16], [3.09, 13.31, 6.59], [3.52, 6.5, 11.46], [10.5, 9.24, 4.57], [14.78, 5.15, 8.25], [13.91, 7.7, 10.97], [7.43, 14.12, 9.73], [13.61, 14.58, 0.43], [7.9, 9.5, 13.69], [7.62, 11.15, 2.27], [7.84, 7.0, 10.45], [6.71, 3.65, 6.34], [3.57, 10.76, 9.38], [10.76, 9.52, 9.92], [14.9, 6.25, 4.44], [11.32, 13.19, 9.42], [1.27, 2.9, 0.92], [12.93, 9.87, 14.99], [4.33, 12.3, 2.74], [11.56, 2.42, 14.06], [14.45, 0.84, 9.06], [12.81, 4.73, 1.31], [14.93, 12.6, 7.68], [2.89, 9.61, 5.5], [12.96, 0.79, 4.18], [6.46, 10.89, 6.37], [2.78, 3.04, 7.79], [3.54, 2.94, 12.43], [7.52, 10.91, 11.34], [7.85, 0.96, 13.53], [9.27, 3.74, 10.58], [14.93, 10.31, 3.27], [9.52, 7.91, 0.91], [2.55, 7.89, 2.0], [7.87, 4.29, 2.43], [7.24, 7.5, 4.53], [6.06, 2.56, 9.76], [5.05, 7.16, 7.94], [3.86, 5.23, 4.16], [10.79, 6.55, 13.16], [14.78, 4.87, 12.92], [15.23, 0.8, 12.59], [13.96, 9.2, 6.96], [9.81, 14.92, 1.81], [9.54, 6.54, 7.47], [10.96, 13.47, 13.06], [6.91, 14.39, 5.3], [3.17, 14.74, 9.96], [0.96, 8.13, 13.67], [7.14, 13.58, 14.29], [6.85, 5.35, 13.92], [4.87, 1.26, 2.43], [4.02, 10.28, 13.23], [11.45, 12.29, 5.21], [1.29, 1.19, 4.84], [1.21, 14.24, 3.12], [4.68, 6.7, 0.27], [11.75, 3.47, 6.26], [3.15, 14.82, 14.18]]}}, "density": {"method": "The volume that VASP's r²SCAN+rVV10 gave after the learned potential's quench.", "known_error": "It was about 4% under the measured density in 32 chalcogenide glasses and films.", "g_per_cm3": 4.1}, "thermal_conductivity": {"method": "Calculated by the harmonic theory of Allen and Feldman, in r²SCAN+rVV10 without spin, by our plane-wave PAW DFT code. That relaxed the cell's atoms again at its volume, to 0.003 eV/Å, and found its force constants by perturbation theory, at 300 eV and Γ. They were interpolated to 4×4×4 wavevectors, with the long-ranged forces of the Born charges. A mode's diffusivity sums its couplings to the others by the heat flux, and we gave that sum's delta function a Gaussian's standard deviation of 0.38 meV, which is four spacings of the lower half of the modes. The modes have Bose–Einstein statistics, and the structure is frozen at every temperature. Anharmonicity, the long free paths of sound waves, any electrons' heat and a film's interfaces are left out.", "known_error": "It usually reads low, and it failed its check on changes. For about 35 chalcogenide glasses and films at room temperature, it gave a median of about 0.75 of the measured value, and 0.6 to 1.15 for eight in ten. Most bulk selenides read about 0.7, as did Ge₂Sb₂Te₅, the best-measured film, while one laboratory's films and two Te-rich glasses mostly read high. It followed the changes among bulk Ge–Ga–Se glasses, but among like tellurides it did worse than assuming none. Other temperatures are unchecked, and many such glasses soften or crystallise below 600 K.", "at_300_k_w_per_m_k": 0.122, "along_x_y_and_z_at_300_k_w_per_m_k": [0.11, 0.126, 0.132], "by_temperature_w_per_m_k": {"100 K": 0.106, "150 K": 0.114, "200 K": 0.118, "250 K": 0.121, "300 K": 0.122, "400 K": 0.124, "500 K": 0.125, "600 K": 0.125}}, "dielectric_response": {"method": "Perturbation theory in r²SCAN+rVV10 by our DFT code, on one shifted k-point, with the ions' part from the harmonic modes at Γ. One soft mode can dominate that part in a cell.", "known_error": "These weren't checked against measurements, and defect levels in a quenched cell's gap can inflate them. In 99 chalcogenide cells the electronic constant was a median 6% above that of a method in VASP, and the static one 9%.", "electronic_dielectric_constant": 8.2, "static_dielectric_constant": 10.0, "mean_born_charges_e": {"Si": 1.36, "Te": -0.91}}, "run_times": ["r²SCAN+rVV10 relaxation, perturbation theory with a field and Allen–Feldman sums in our DFT code (100 atoms): 1,103 s on 16 vCPUs (AMD EPYC)."]}